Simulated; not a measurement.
{"formula": "Ru5GaGe4", "space_group": "P4/mmm", "property": "orbital make-up of the electronic states", "method": {"name": "r²SCAN, with Löwdin's projections of the states", "program": "our DFT code", "known_error": "In our tests on 61 crystals, our DFT code and VASP agreed within 0.05 eV on a centre and 1 point on a share nine times in ten, but another choice of orbitals often changes a share by 10 to 60% of itself, and typically moves a centre by 0.1 eV, or by 0.3 for an early metal's d and 0.7 for a metal's p."}, "notes": ["Our DFT code projects the states on free atoms' orbitals, made orthogonal by Löwdin's method, and our own script averages over energy, so counts and shares are approximate.", "A shell's centre is the mean energy of the middle 80% of its filled states, over all its element's atoms, and its marks are the means around their 10% and 90% points. Its count includes its share of the bonds, so a formally empty shell has one too.", "Energies are from the Fermi level, and states are counted down to −12 eV, or −17 for Ga 4s, Ga 4p, Ge 4s and Ge 4p. A shell may have gaps between its marks, so its centre is a mean and needn't be a level. Weight in a distant band can pull a mark far out, and the centre too.", "Densities of states are of both spins, and are converged to about 5%, except beside narrow peaks and in dips. Those at the Fermi level are averaged over about 0.1 eV, so beside a steep edge they take in its tail.", "The rest of the states lies in shells that aren't named, such as most elements' outer s, or in no orbital, as between the atoms. Most metals' empty p shells aren't projected on, so their neighbours' counts and shares take in part of that weight."], "values": {"filled_shells": {"Ru 4d": {"electrons_per_atom": 7.5, "centre_eV": -2.65, "lower_mark_eV": -6.0, "upper_mark_eV": -0.8}, "Ga 4s": {"electrons_per_atom": 1.0, "centre_eV": -7.7, "lower_mark_eV": -9.7, "upper_mark_eV": -3.9}, "Ga 4p": {"electrons_per_atom": 2.0, "centre_eV": -4.34, "lower_mark_eV": -8.9, "upper_mark_eV": -1.3}, "Ge 4s": {"electrons_per_atom": 1.3, "centre_eV": -9.85, "lower_mark_eV": -11.9, "upper_mark_eV": -4.1}, "Ge 4p": {"electrons_per_atom": 2.5, "centre_eV": -4.82, "lower_mark_eV": -8.7, "upper_mark_eV": -1.7}}, "states_at_the_fermi_level_per_eV_per_atom": 0.22, "mean_states_per_eV_per_atom_in_ranges_from_the_fermi_level": {"−1.5 to 0 eV": 0.82, "−0.3 to 0 eV": 0.25, "0 to 0.3 eV": 0.2, "0 to 1.5 eV": 0.43}, "shares_at_the_fermi_level_percent": {"Ru 4d": 63, "Ge 4p": 14, "Ge 4s": 11, "Ga 4p": 4, "Ga 4s": 1, "the rest": 7}, "states_at_the_fermi_level_per_eV_per_atom_of_its_element": {"Ru 4d": 0.28, "Ga 4s": 0.029, "Ga 4p": 0.089, "Ge 4s": 0.06, "Ge 4p": 0.075}}, "structure": {"cell": {"a": 3.004, "c": 15.029}, "sites": [["Ru", "1a", 0, 0, 0], ["Ru", "2g", 0, 0, 0.1988], ["Ru", "2g", 0, 0, 0.3968], ["Ga", "1d", 0.5, 0.5, 0.5], ["Ge", "2h", 0.5, 0.5, 0.1008], ["Ge", "2h", 0.5, 0.5, 0.3033]], "relaxed_in": "r²SCAN", "starting_structure": "a calculated one from the Alexandria database"}, "ground_state": {"method": "r²SCAN", "program": "our DFT code", "energy_above_hull_meV_per_atom": 22, "magnetic_order": "none"}, "notes_on_the_results": {"notes": ["Within 1.5 eV of the Fermi level the density of states, per eV and atom and averaged over about 0.1 eV, is highest (1.34) at −1.45 eV. It stays above half of that from −2.98 to −0.48 eV, which reaches beyond those 1.5 eV. Within 1.5 eV of the Fermi level it is lowest (0.15) at +0.50 eV."]}, "run_times": {"this_property": ["Our DFT code, r²SCAN single point with density of states (10 atoms, 432 k-points, 2,420-point k-mesh for the density of states): 17 s on 16 vCPUs (AMD EPYC)."]}}